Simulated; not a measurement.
{"material": "Im-3m Cr(110) on Pm-3n V₃Sn(110)", "family": "joints between two conductors", "design": {"substrate": "V3Sn", "film": "Cr", "fit": 1}, "method": "One abrupt interface between two stoichiometric slabs in vacuum, at 0 K, with the film strained to the substrate. Indices are on the axes of each space group's standard setting. Each crystal was relaxed beforehand in r²SCAN+rVV10 in VASP. The learned potential PET-MAD ranked its faces and endings, and with D3 chose the arrangement, and but for magnetic metals and some other magnets set the film's thinning and inner displacements and each slab's far face, which DFT holds as they are. r²SCAN+rVV10 in our DFT code (PAW, 480 eV, dipole correction) relaxed up to 6 Å on each side of the interface, and the same atoms of each slab alone, for up to three pairs of endings. The values are those of the pair with the highest work of separation less the cost of its two cuts, which is the potential's less what the bare slabs gain in DFT.", "check_against_measurements": {"summary": "The works were compared with published values for 30 pairs. The 6 pairs of solid elements, whose values rest on estimated surface energies, were 0.27 J/m² off (root mean square), but the 24 of a metal on a carbide, nitride or boride, mostly measured as liquid drops and then raised by 28% (the median by which the solid metals' calculated surface energies exceed their liquids' measured surface tensions), were 1.3 J/m² too high on average, and their differences hardly beat predicting none (1.15 against 1.26 J/m²). The work functions of 41 faces, nearly all of elements, were 0.31 eV off, and 0.11 eV too low on average. Works between other compounds, and the distance, are unchecked. About a fifth of the library was added after this comparison: most of its magnets, ordered alloys and semimetals, every crystal of over 24 atoms, and those with Pr, Nd or a noble gas.", "properties": {"work of separation": {"bar": "missed, with an error in a change of 1.18 J/m², against a bar of 0.45 and 1.44 for predicting no change", "least_change_taken_as_resolved": "1.45 J/m²"}, "contact potential": {"bar": "missed, with an error in a change of 0.41 eV, against a bar of 0.30 and 0.82 for predicting no change", "least_change_taken_as_resolved": "0.45 eV"}}}, "warnings": ["r²SCAN makes chromium's moments several times too large, and its real order is a spin-density wave, so these values needn't be real chromium's.", "Chromium's calculated lattice constant is 2.3% over the measured one, so the strains aren't real chromium's.", "Nothing tests how far the two crystals would react in time, or whether this interface could be grown. Other faces, endings or oxygen contents can give very different values."], "substrate": {"formula": "V3Sn", "space_group": "Pm-3n", "lattice_lengths_A": [4.928, 4.928, 4.928], "face": "(110)", "cells_in_the_ending": 1, "outer_planes_before_relaxing": "V₂, V₂ at 0.9 Å, V₂ at 1.7 Å, Sn₂ at 2.6 Å", "on_the_relaxed_bare_face": "each element's outermost atom lies at a depth of 0.0 Å for V and 2.6 Å for Sn", "bare_work_function_eV": 3.84}, "film": {"formula": "Cr", "space_group": "Im-3m", "lattice_lengths_A": [2.951, 2.951, 2.951], "face": "(110)", "cells_in_the_ending": 1, "outer_planes_before_relaxing": "Cr₂, Cr₂ at 2.1 Å", "space_group_note": "The group is that without the spins. The cell was relaxed in a magnetic order of lower symmetry.", "note": "The lattice lengths are the unstrained crystal's, and the bare levels the strained film's.", "bare_work_function_eV": 5.07}, "fit": "3 cells of Cr(110) on 1 of V₃Sn(110), with [1-11] along [001], in 34.3 Å² and 68 atoms; the film is strained by −3.6% and −3.6% in the plane and +3.9% along its normal", "values": {"work_of_separation_J_per_m2": 5.37, "shortest_distance_across_A": 2.3, "contact_potential_eV": 1.24}, "standard_errors": {}, "definitions": {"work_of_separation_J_per_m2": "The energy to part the interface into two relaxed slabs, with the film still strained.", "shortest_distance_across_A": "The shortest distance between an atom of the substrate and one of the film.", "contact_potential_eV": "The film's work function less the substrate's, on the bare faces that join."}, "search": ["the learned potential PET-MAD, with D3's dispersion, relaxed 30 placings of 3 pairs of endings, and has a work of separation of 5.76 J/m² for this one", "V₃Sn ends, before relaxing and in one cell of its face, in V₂, V₂ at 0.9 Å, V₂ at 1.7 Å, Sn₂ at 2.6 Å", "Cr ends, before relaxing and in one cell of its face, in Cr₂, Cr₂ at 2.1 Å", "the potential has no spin, and was given V in place of Cr", "in the search, magnetic Cr kept its bulk's structure throughout"], "other_endings": ["in the same DFT with V₃Sn ending in Sn, V₂ at 0.9 Å, V₂ at 1.7 Å, V₂ at 2.6 Å (the cut goes through a plane of Sn₂, and leaves it partly filled, with Sn), which ranks 1.08 J/m² behind: contact potential +0.41 eV and work of separation 4.32 J/m², with a bare work function of 4.67 eV for V₃Sn and Cr–V nearest across (its joined cell's furthest atom, of V, moved 1.74 Å; less sure, for a rearranged joined cell)"], "bonding": "shortest distance across 2.30 Å (Cr–V, the film's atom first); contacts within 1.17 times their covalent radii and 0.7 Å of both atoms' shortest: Cr–V 46.6 per nm² at 2.30–3.26 Å", "magnetism": ["bulk Cr is antiferromagnetic, with 2.7 µB on Cr, which came lowest from 3 collinear starts in VASP's r²SCAN before it was relaxed, by 293 meV for each magnetic atom; longer and non-collinear orders weren't tried, and the real crystal's may differ", "in our DFT code's spheres, which differ from VASP's, its magnetic atoms nearest the interface have 1.8 to 2.2 µB on Cr, against 2.8 µB on Cr at the bare face; inside the slab they have 2.2 to 2.3 µB on Cr", "Cr's cells are counted as magnetic ones, and its slab's moments needn't cancel", "with spins started as in the bulk, the joined cell has −3.0 µB, and its parts 0.0"], "moments_of_the_structures_atoms_bohr_magnetons": [0.07, 0.07, -1.31, -1.31, -0.82, 1.08, 0.83, 0.83, 0.0, 0.0, -0.07, -0.07, -0.46, -0.12, -0.28, -0.27, -0.0, -0.0, 0.9, 0.9, 1.09, -1.05, -1.27, -1.27, -0.0, -0.0, 1.31, 1.31, -1.31, 1.32, -1.08, -1.08, 2.79, -2.79, 2.35, -2.35, 2.25, -2.25, 2.18, -2.18, 2.33, -2.14, 2.03, -2.25, 2.79, -2.79, 2.35, -2.35, 2.26, -2.25, 2.17, -2.17, 2.09, -2.14, 1.79, -2.23, 2.79, -2.79, 2.35, -2.35, 2.26, -2.25, 2.18, -2.18, 2.09, -2.08, 2.03, -2.25], "structure": {"cell_A": [[4.928, 0.0, 0.0], [0.0, 6.969, 0.0], [0.0, 0.0, 40.32]], "symbols": "Sn Sn V V V V V V Sn Sn V V V V V V Sn Sn V V V V V V Sn Sn V V V V V V Cr Cr Cr Cr Cr Cr Cr Cr Cr Cr Cr Cr Cr Cr Cr Cr Cr Cr Cr Cr Cr Cr Cr Cr Cr Cr Cr Cr Cr Cr Cr Cr Cr Cr Cr Cr", "substrate_atoms": 32, "positions_from_the_learned_potential_A": [[0.0, 0.01, 7.44], [2.47, 3.47, 7.44], [2.47, 6.14, 8.38], [0.0, 4.31, 8.38], [1.23, 1.74, 9.27], [3.7, 1.74, 9.27], [2.46, 4.41, 10.03], [4.92, 6.04, 10.03], [4.93, 3.49, 10.98], [2.46, 6.97, 10.98], [2.46, 2.61, 11.8], [4.92, 0.87, 11.8], [1.23, 5.23, 12.68], [3.7, 5.23, 12.68], [2.46, 0.87, 13.55], [0.0, 2.61, 13.55], [0.0, 0.0, 14.42], [2.46, 3.48, 14.42], [2.46, 6.07, 15.26], [4.93, 4.38, 15.26], [1.24, 1.74, 16.09], [3.69, 1.74, 16.1], [2.47, 4.32, 17.03], [4.92, 6.13, 17.03], [0.0, 3.48, 17.78], [2.46, 6.97, 17.79], [2.46, 2.75, 19.07], [0.01, 0.72, 19.08], [1.24, 5.22, 19.64], [3.7, 5.23, 19.68], [2.51, 0.71, 20.26], [4.89, 2.78, 20.26], [3.7, 5.22, 32.88], [2.88, 0.58, 32.88], [2.06, 6.39, 30.71], [4.52, 6.39, 30.71], [3.7, 5.22, 28.55], [2.88, 0.58, 28.55], [2.06, 6.39, 26.38], [4.52, 6.39, 26.38], [3.7, 5.22, 24.21], [2.88, 0.58, 24.21], [2.06, 6.39, 22.04], [4.52, 6.39, 22.04], [0.42, 0.58, 32.88], [4.52, 2.9, 32.88], [3.7, 1.74, 30.71], [1.24, 1.74, 30.71], [0.42, 0.58, 28.55], [4.52, 2.9, 28.55], [3.7, 1.74, 26.38], [1.24, 1.74, 26.38], [0.42, 0.58, 24.21], [4.52, 2.9, 24.21], [3.7, 1.74, 22.04], [1.24, 1.74, 22.04], [2.06, 2.9, 32.88], [1.24, 5.22, 32.88], [0.42, 4.06, 30.71], [2.88, 4.06, 30.71], [2.06, 2.9, 28.55], [1.24, 5.22, 28.55], [0.42, 4.06, 26.38], [2.88, 4.06, 26.38], [2.06, 2.9, 24.21], [1.24, 5.22, 24.21], [0.42, 4.06, 22.04], [2.88, 4.06, 22.04]], "relaxed_positions_A": [[0.0, 0.01, 7.44], [2.47, 3.47, 7.44], [2.47, 6.14, 8.38], [0.0, 4.31, 8.38], [1.23, 1.74, 9.27], [3.7, 1.74, 9.27], [2.46, 4.41, 10.03], [4.92, 6.04, 10.03], [4.93, 3.49, 10.98], [2.46, 6.97, 10.98], [2.46, 2.61, 11.8], [4.92, 0.87, 11.8], [1.23, 5.23, 12.68], [3.7, 5.23, 12.68], [2.46, 0.87, 13.55], [0.0, 2.61, 13.55], [0.0, 0.0, 14.42], [2.46, 3.48, 14.42], [2.48, 6.1, 15.3], [4.91, 4.35, 15.3], [1.23, 1.74, 16.13], [3.7, 1.74, 16.15], [2.48, 4.31, 17.04], [4.91, 6.14, 17.04], [0.02, 3.5, 17.88], [2.45, 6.95, 17.88], [2.48, 2.7, 19.03], [-0.01, 0.78, 19.03], [1.24, 5.22, 19.81], [3.7, 5.22, 19.81], [2.45, 0.74, 20.4], [4.94, 2.74, 20.4], [3.7, 5.22, 32.83], [2.88, 0.58, 32.83], [2.06, 6.38, 30.66], [4.52, 6.38, 30.66], [3.7, 5.22, 28.5], [2.88, 0.58, 28.5], [2.06, 6.38, 26.38], [4.53, 6.38, 26.39], [3.7, 5.22, 24.26], [2.91, 0.56, 24.3], [2.09, 6.33, 22.21], [4.56, 6.44, 21.99], [0.41, 0.58, 32.83], [4.52, 2.9, 32.83], [3.7, 1.74, 30.66], [1.24, 1.74, 30.66], [0.41, 0.58, 28.5], [4.52, 2.9, 28.5], [3.7, 1.74, 26.39], [1.24, 1.74, 26.38], [0.42, 0.56, 24.29], [4.49, 2.91, 24.3], [3.7, 1.74, 22.24], [1.24, 1.74, 22.38], [2.06, 2.9, 32.83], [1.24, 5.22, 32.83], [0.41, 4.06, 30.66], [2.88, 4.06, 30.66], [2.06, 2.9, 28.5], [1.24, 5.22, 28.5], [0.41, 4.06, 26.38], [2.87, 4.07, 26.39], [2.05, 2.91, 24.29], [1.24, 5.22, 24.25], [0.38, 4.12, 22.21], [2.84, 4.0, 21.99]], "largest_force_eV_per_A": 0.052}, "run_times": ["structure search with the learned potential PET-MAD and D3 (68 atoms): 180 s on 16 vCPUs (AMD EPYC).", "r²SCAN+rVV10 relaxation of a slab in our DFT code, 5 runs (32 to 68 atoms): 89 to 2,687 s each on 16 vCPUs (Intel Xeon).", "r²SCAN+rVV10 single point of a slab in our DFT code, 2 runs (68 atoms): 562 to 600 s each on 60 vCPUs (AMD EPYC, Intel Xeon).", "r²SCAN+rVV10 single point of a slab in our DFT code, 3 runs (32 to 36 atoms): 40 to 122 s each on 16 vCPUs (AMD EPYC, Intel Xeon)."]}